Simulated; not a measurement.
{"formula": "NbV2Pt8", "space_group": "C2/m", "property": "altermagnetism and spin splitting", "method": {"name": "r²SCAN", "program": "dft", "known_error": "Its classing of a given order agreed with a second analysis for all 137 antiferromagnets in our tests, so it is as sure as the calculated order and structure."}, "notes": ["The values leave out spin–orbit coupling.", "The remaining notes are on the crystal's structure and ground state.", "r²SCAN can give a metal moments that are too large, or that the real one lacks, and can choose the wrong order."], "caution": "The crystal's structure or ground state is in some doubt; see the notes after the results.", "structure": {"cell": {"a": 14.127, "b": 3.919, "c": 6.263, "beta": 106.81}, "sites": [["Nb", "2a", 0, 0, 0], ["V", "4i", 0.2794, 0, 0.3572], ["Pt", "4i", 0.1032, 0, 0.4524], ["Pt", "4i", 0.1823, 0, 0.9164], ["Pt", "4i", 0.3593, 0, 0.8077], ["Pt", "4i", 0.4548, 0, 0.2713]], "relaxed_in": "r²SCAN", "starting_structure": "a calculated one from the Alexandria database"}, "values": {"is_altermagnet": false, "largest_spin_moment_within_a_sphere_μB": 1.2}, "ground_state": {"method": "r²SCAN", "program": "dft", "energy_above_hull_meV_per_atom": 36, "magnetic_order": "antiferromagnetic", "kind_of_order_is_decided_in_this_method": false}, "notes_on_the_results": {"notes": ["In the calculated order, spins are parallel out to 3.92 Å, and opposed in all of the V–V pairs at 4.73 Å and in all at 5.97 Å. The real crystal's pattern can be another.", "It isn't an altermagnet, since a translation takes one spin's atoms to the other's, which makes the two spins' bands the same at every k-point. None of the orders that were searched is one.", "The remaining notes are on the crystal's structure and ground state.", "The magnetic order is undecided, since the lowest states are too close to rank with confidence."]}}